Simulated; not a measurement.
{"formula": "SrHfSiO5", "space_group": "C2/c", "property": "electric field gradients and quadrupole couplings", "method": {"name": "r²SCAN", "program": "dft", "known_error": "In our tests on 74 crystals, 83 quadrupole couplings of various elements lay typically 10% from the measured ones, and within 25% four times in five, though small ones can be far off."}, "notes": ["The gradients are for atoms at rest. Vzz is the tensor's principal value of largest size. A coupling is the size of eQVzz/h, for the isotope's tabulated quadrupole moment Q (Stone, IAEA, INDC(NDS)-0833, 2021). A site's number counts its element's sites in the structure's order.", "Spin–orbit coupling is left out, which can move the gradients at and beside Hf. In our tests it moved some heavy elements' by next to nothing, and Bi's in Bi₂Se₃ by over half.", "The remaining notes are on the crystal's structure and ground state.", "The gap in r²SCAN is typically 20 to 30% too narrow, by our tests."], "caution": "Some of these results are doubtful; see the notes after them.", "structure": {"cell": {"a": 6.871, "b": 9.138, "c": 7.437, "beta": 113.7}, "sites": [["Sr", "4e", 0, 0.334, 0.25], ["Hf", "4a", 0, 0, 0], ["Si", "4e", 0, 0.6833, 0.25], ["O", "4e", 0, 0.0766, 0.25], ["O", "8f", 0.0956, 0.2129, 0.6234], ["O", "8f", 0.1809, 0.4265, 0.9016]], "relaxed_in": "r²SCAN", "starting_structure": "a calculated one from the Alexandria database"}, "values": {"sites": {"Sr": {"Vzz_1e21_V_per_m2": 12.6, "asymmetry": 0.88, "isotope": "87Sr", "quadrupole_coupling_size_MHz": 93.2, "highest_NQR_line_MHz": 14.5}, "Hf": {"Vzz_1e21_V_per_m2": -43.7, "asymmetry": 0.33, "isotope": "177Hf", "quadrupole_coupling_size_MHz": 3564, "highest_NQR_line_MHz": 755}, "Si": {"Vzz_1e21_V_per_m2": -0.73, "asymmetry": 0.6}, "O1": {"Vzz_1e21_V_per_m2": -1.14, "asymmetry": 0.33, "Vzz_axis": "at 26° to its shortest bond (to Hf)", "isotope": "17O", "quadrupole_coupling_size_MHz": 0.705, "highest_NQR_line_MHz": 0.207}, "O2": {"Vzz_1e21_V_per_m2": 5.49, "asymmetry": 0.03, "Vzz_axis": "towards a neighbouring Si", "isotope": "17O", "quadrupole_coupling_size_MHz": 3.4, "highest_NQR_line_MHz": 1.02}, "O3": {"Vzz_1e21_V_per_m2": 5.56, "asymmetry": 0.06, "Vzz_axis": "towards a neighbouring Si", "isotope": "17O", "quadrupole_coupling_size_MHz": 3.44, "highest_NQR_line_MHz": 1.03}}}, "ground_state": {"method": "r²SCAN", "program": "dft", "energy_above_hull_meV_per_atom": 8, "magnetic_order": "none"}, "notes_on_the_results": {"notes": ["By Löwdin's projections, O1's p orbital along the axis of Vzz holds 1.67 electrons, and the two across it 1.66 each on average; O2's p orbital along the axis of Vzz holds 1.61 electrons, and the two across it 1.75 each on average; O3's p orbital along the axis of Vzz holds 1.62 electrons, and the two across it 1.75 each on average. These counts move charge from anions to cations, so they compare only between sites with like neighbours, and to about 0.03 electron. In our tests an imbalance of under 0.2 electron followed the gradient poorly.", "Where the asymmetry is near 1, Vzz's sign and axis say little."]}, "run_times": {"this_property": ["r²SCAN single point with electric field gradients (16 atoms, 175 k-points): 7 s on 16 vCPUs (AMD EPYC).", "r²SCAN single point (16 atoms, 175 k-points): 12 s on 16 vCPUs (AMD EPYC).", "Together these used 5.1 vCPU-minutes."]}}